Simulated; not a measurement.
{"formula": "KCO", "space_group": "I4/mmm", "property": "Bader charges", "method": {"name": "r²SCAN, with Bader's analysis of the density", "program": "our DFT code", "known_error": "In our tests on over 100 crystals, our DFT code's and VASP's mean charges of an element differed by 0.01 e in the median, and by about 0.3 e at most, in perchlorates, where our DFT code's match a calculation with all the electrons."}, "notes": ["A Bader charge is not an oxidation state: in a salt it's usually smaller, and in an alloy it also counts how the atoms share the space.", "Our own script averages the atoms' charges, and gives any maximum of the density on a bond between two like atoms of a non-metal or metalloid to those atoms.", "The remaining notes are on the crystal's structure and ground state.", "The gap in r²SCAN is typically 20 to 30% too narrow, by our tests."], "values": {"mean_charges_e": {"K": 0.85, "C": 0.46, "O": -1.32}, "mean_basin_volumes_Å3": {"K": 19.3, "C": 10.8, "O": 17.0}}, "structure": {"cell": {"a": 3.914, "c": 12.677}, "sites": [["K", "4e", 0, 0, 0.1416], ["C", "4e", 0, 0, 0.4515], ["O", "4e", 0, 0, 0.3492]], "relaxed_in": "r²SCAN", "starting_structure": "a calculated one from the Materials Cloud three-dimensional crystals database, as copied in the data set Massive Atomic Diversity"}, "ground_state": {"method": "r²SCAN", "program": "our DFT code", "energy_above_hull_meV_per_atom": 357, "magnetic_order": "none"}, "notes_on_the_results": {"notes": ["The basins leave out 3% of the cell, where the density is under 0.001 electrons per bohr³."]}, "run_times": {"this_property": ["Our DFT code, r²SCAN single point with Bader charges (6 atoms, 400 k-points): 6 s on 4 vCPUs (AMD EPYC)."]}}